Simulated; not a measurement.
{"formula": "OsAs2", "space_group": "Pnnm", "property": "surface energy and band edges", "of": {"face": "(1 0 1)", "termination": "As, with Os at 0.45 Å beneath it as cut"}, "method": {"name": "r²SCAN on a slab, with HSE06 for the band edges that are marked so", "program": "dft", "known_error": "In our tests on ten faces, ionisation energies were on average 0.4 eV off in HSE06 and 0.8 in r²SCAN, and up to 1.1 and 1.7 too low (MgO), and seven faces' affinities 0.3 and 0.4 eV off on average, and up to 0.9 and 1.2; the surface energy is untested."}, "notes": ["The band edges given are the crystal's own.", "The surface stress is rough: in our test on one face of a metal, it went from 0.8 to 1.9 N/m with the mesh and the thickness.", "The cut breaks 10.4 Os–As (2.49 Å) bonds per nm², besides 5.2 Os–Os (3.04 Å) contacts, for the two new faces together.", "The slab is bare and stoichiometric. A learned potential (PET-OMat) chose its cut and starting positions, from which r²SCAN relaxed it, with its middle held. A reconstruction may have been missed.", "The values leave out spin–orbit coupling."], "caution": "Some of these results are doubtful; see the notes after them.", "structure": {"cell": {"a": 5.42, "b": 6.208, "c": 3.041}, "sites": [["Os", "2a", 0, 0, 0], ["As", "4g", 0.171, 0.3664, 0]], "relaxed_in": "r²SCAN", "starting_structure": "a measured one from the Crystallography Open Database", "slab": {"atoms": 42, "thickness_A": 18.6, "surface_cell": {"a": 6.21, "b": 6.22, "gamma": 90.0}}}, "values": {"surface_energy_J_per_m2": 1.5, "ionisation_energy_eV": 5.03, "electron_affinity_eV": 4.23, "ionisation_energy_hse06_eV": 5.19, "electron_affinity_hse06_eV": 3.92, "work_function_eV": 4.98, "gap_at_face_eV": 0.0, "tensile_surface_stress_averaged_over_directions_N_per_m": 0.4, "outer_atoms_move_out_from_slab_middle_A": {"As": -0.07}}, "ground_state": {"method": "r²SCAN", "program": "dft", "energy_above_hull_meV_per_atom": 0, "magnetic_order": "none"}, "notes_on_the_results": {"notes": ["The face has states of its own at the Fermi level. Moments or a larger reconstruction could open a gap and lower the energy.", "The band edges in HSE06 rest on its gap for the crystal, of 1.27 eV. In our tests on eight semiconductors of Ru or Ir, HSE06's gaps were 0.3 eV wider than measured on average, and r²SCAN's were the nearer in six.", "HSE06 was run on a mesh that is coarse for a slab with no gap, so its band edges are less sure.", "The remaining notes are on the crystal's structure and ground state.", "At its size, the gap in r²SCAN is typically 20 to 40% too narrow, by our tests, and can be under half the real one."]}, "run_times": {"this_property": ["The learned potential PET-OMat, first guess at the structure, which DFT may not use (6 atoms): 11 s on 4 vCPUs (Intel Xeon).", "The learned potential PET-OMat, screening and relaxations of candidate slabs, 3 runs (at most 128 atoms): from 24 s (1 face) to 4.6 min (14 faces) on 16 vCPUs (AMD EPYC), summing to 5.7 min.", "r²SCAN relaxation in a fixed cell, 8 runs (cell with vacuum): from 18 s (18 atoms, 40 k-points, 5 steps) to 2.3 min (42 atoms, 36 k-points, 4 steps) on 16 vCPUs, summing to 6.9 min.", "r²SCAN single point, 8 runs: from 14 s (24 atoms, 60 k-points, cell with vacuum) to 1.8 min (36 atoms, 126 k-points, cell with vacuum) on 16 vCPUs, summing to 7.0 min.", "r²SCAN single point, 4 runs: from 19 s (6 atoms, 360 k-points) to 92 s (18 atoms, 60 k-points, cell with vacuum) on 4 vCPUs (Intel Xeon), summing to 3.5 min.", "HSE06 single point with band energies (6 atoms, 180 k-points, bands at 7 k-points): 12 s on 16 vCPUs (AMD EPYC).", "r²SCAN single point with band energies, 2 runs (6 atoms, bands at 1 k-point): 13 s (180 k-points) and 14 s (250 k-points) on 4 vCPUs (Intel Xeon).", "r²SCAN single point with band energies (24 atoms, 60 k-points, bands at 37 k-points, cell with vacuum): 26 s on 16 vCPUs (AMD EPYC).", "HSE06 single point, 3 runs (cell with vacuum): from 42 s (18 atoms, 18 k-points) to 5.0 min (30 atoms, 16 k-points) on 16 vCPUs (Intel Xeon), summing to 7.2 min.", "Together these used 7.6 vCPU-hours.", "These runs were for 3 cuts of its faces together."]}}